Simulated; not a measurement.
{"what": "The passage of one CH₄ molecule from the gas through graphene with a six-atom hole (one ring) whose 6 rim atoms each carry one H.", "series": ["Gases through graphene with a six-atom hole (one ring) whose 6 rim atoms each carry one H (the gas changes)", "CH₄ through openings in graphene (the opening changes)", "CH₄ through sheets with a six-atom hole (one ring) whose 6 rim atoms each carry one H (the sheet changes)"], "method": "Plane-wave PAW DFT in VASP 6.6.1, with Gaussian smearing of 0.05 eV, and a correction of the energy for the cell's dipole. Structures, and every value that names no other method, are from r²SCAN+rVV10 on a shifted 2×2 k-mesh, at its own lattice constant. Structures, paths and vibrations are on quicker settings (450 eV, coarser grids and softer datasets), and the values under energies are single points at 500 eV. At each minimum and top the next lower total moment was tried too. So was the next higher, if the free guest and the empty sheet have that much, if moments were opposed, or if the gap for turning a spin was under 1.2 eV. Where a low-lying state had two or more unpaired electrons on separate atoms, one start with those opposed was tried as well. The values of HSE06+D3(BJ), rev-vdW-DF2, RPBE+D3(0) are single points at those structures, from r²SCAN+rVV10's lowest spin state and any of another total within 0.4 eV, and not their own minima or saddles. D3 is added by the library dftd3, with no three-body term. Each value under energies includes the change that r²SCAN+rVV10 gave on a shifted 4×4 k-mesh. The periodic cell is neutral, with one guest, and the sheet free-standing, with no substrate or field. Spin is collinear, with no spin–orbit coupling. Energies are static, with no zero-point or thermal terms, except where they say so.", "search": "The learned potential PET-MAD-S 1.6 proposed the structures. It relaxed the gas from 36 random places and turns within the sheet, each at a fixed height and within 3.0 Å of the defect's middle, and from ten above it. From 4 of the lowest of those in which the gas and the sheet stayed whole, it pulled the gas out to both sides, which gave 4 whole ways through. r²SCAN+rVV10 followed the lowest from end to end, by our own optimiser: each image was relaxed across the path, with a spring to its proposed place, and the saddles of any highest humps were then converged with no spring. A saddle's order was tested only in the gas's own vibrations. Minima were relaxed in r²SCAN+rVV10 with every atom free and the cell fixed. No way was tried on which the gas comes out in pieces or changes atoms with the sheet, and reactions weren't searched for, so a lower route or minimum may exist.", "lab_check": "This kind missed four of its five marks against measurements, in r²SCAN+rVV10, one of them only for want of two rates. The barriers out of bilayer silica's cage for Ar, Kr and Xe are 1% under, 11% over and 22% over those that we infer from release temperatures on Ru (Zhong et al., Adv. Funct. Mater. 29, 1806583), so their rise from Ar to Xe is 57% too steep. Ten wells on graphene are 19% deeper in all than values scaled from graphite's, and neon's twice as deep. Three wells' heights are within 4%. Of twelve measured limits on rates through perfect sheets, ten are met, and for two we have no rate. We found no measured barrier for a known vacancy, boundary or hole, so those are unchecked.", "known_errors": "The search can miss a lower path or minimum. Eight random cases were searched again, harder and from another seed: seven gave the same within 2 meV, and one a top 16% higher. In cells 1.8 times as large, three cases on graphene and h-BN had tops and wells within 7%. The other functionals are at the main one's lattice constant, so part of their spread is strain. In graphene and h-BN, RPBE gains about 0.8 eV for each Å by which the sheet's bonds lengthen in all, which can be most of a low barrier, and rev-vdW-DF2 a third of that. On the chalcogenides that turns the relaxations' noise into up to 0.01 eV, or all of helium's well. ", "definitions": "Energies count from the free, relaxed gas and the empty sheet, unless they say otherwise. The path runs from above the sheet to below it. A height is that of the gas's centre of mass over the sheet's middle plane, as that lies about the opening. A well is a minimum in which the gas is whole, and none of its atoms lies within 1.2 times their covalent radii's sum of one of the sheet's. A minimum that fails that test counts as bonded, but for a noble gas's. The energy that is simply called the well's is that of the lowest before the path's first hump, or where the faces are alike, of any deeper one after its last, whose mirror image would come first. One within the opening is any between the first and last humps, and can lie outside the sheet. The contacts are the shortest, and the tightest for the atoms' covalent radii, and needn't be whole shells. An element's widening is the mean move, away from the gas and within the sheet's plane, of its atom that is nearest to the gas and any up to 0.3 Å further.", "empty_sheet": {"cell": "C66H6", "lattice_constant_A": 2.456, "faces_are_alike": true, "widest_straight_channel_radius_to_the_nuclei_A": 1.81, "buckling_A": 0.01, "cell_moment_muB": 0, "about": "It was relaxed from the lowest form that an earlier search, in our DFT code, had found from starts near the plain cut. One whose atoms have hopped to other sites could be lower.", "largest_move_as_the_opening_relaxed_A": 0.12}, "free_gas": {"bonds_A": ["C–H 1.090", "C–H 1.090", "C–H 1.090", "C–H 1.090"], "moment_muB": 0}, "energies": {"top_over_the_free_gas_eV": {"r²SCAN+rVV10": 2.75, "HSE06+D3(BJ)": 2.82, "rev-vdW-DF2": 2.7, "RPBE+D3(0)": 2.57}, "well_over_the_free_gas_eV": {"r²SCAN+rVV10": -0.173, "HSE06+D3(BJ)": -0.174, "rev-vdW-DF2": -0.155, "RPBE+D3(0)": -0.186}, "top_over_the_well_eV": {"r²SCAN+rVV10": 2.92, "HSE06+D3(BJ)": 2.99, "rev-vdW-DF2": 2.85, "RPBE+D3(0)": 2.76}}, "agreement": {"top_over_the_free_gas": "The 4 functionals span 0.25 eV (9% of r²SCAN+rVV10's value), and agree on the sign.", "well_over_the_free_gas": "The 4 functionals span 0.031 eV (18% of r²SCAN+rVV10's value), and agree on the sign."}, "the_gas's_vibrations_per_cm": {"about": "Harmonic, with the sheet held still, and negative where imaginary. Those under about 100 are within the noise.", "free": [1318, 1319, 1320, 1554, 1557, 3023, 3142, 3143, 3145], "at_the_top": [318, 350, 364, 602, 623, 1333, 1356, 1423, 1554, 1620, 3067, 3173, 3233, 3267], "along_the_path": -77}, "what_zero_point_energy_would_add_to_the_top_eV": 0.171, "rates": {"about": "Passages a second through one opening, from the gas at 1 bar, by harmonic transition-state theory with no tunnelling: the prefactor times exp(−top/kT). The prefactor has the ideal gas's free energy, and its vibrations and zero-point energy, free and at the top, with the sheet held still and soft or imaginary modes taken as at least 50 cm⁻¹. It counts one saddle, however many alike there are, and assumes that the opening is empty, so it's rough, by a factor of ten or more. A method whose rate would exceed that at which the gas arrives at the channel is left out.", "at_25_C": {"the_gas's_entropy_J_per_mol_K": 186, "log10_of_arrivals_per_s": 8.6, "log10_of_the_prefactor_per_s": 2.3, "log10_of_the_rate_per_s": {"r²SCAN+rVV10": -44.2, "HSE06+D3(BJ)": -45.4, "rev-vdW-DF2": -43.4, "RPBE+D3(0)": -41.2}, "spread_in_decades": 4.2}, "at_400_C": {"the_gas's_entropy_J_per_mol_K": 222, "log10_of_arrivals_per_s": 8.4, "log10_of_the_prefactor_per_s": 3.6, "log10_of_the_rate_per_s": {"r²SCAN+rVV10": -17.0, "HSE06+D3(BJ)": -17.5, "rev-vdW-DF2": -16.6, "RPBE+D3(0)": -15.6}, "spread_in_decades": 1.9}}, "well_before_the_top": {"height_A": 2.66, "from_the_axis_A": 0.02, "own_bonds_A": ["C–H 1.091", "C–H 1.090", "C–H 1.092", "C–H 1.091"], "closest_contacts_A": ["H to H 2.47", "H to H 2.50", "H to H 2.51", "H to C 2.98", "H to C 2.99", "H to C 3.02"], "bader_charge_e": 0.0, "largest_move_of_a_sheet_atom_A": 0.08, "cell_moment_muB": 0}, "top_of_the_path": {"height_A": -0.28, "from_the_axis_A": 0.14, "own_bonds_A": ["C–H 1.076", "C–H 1.081", "C–H 1.087", "C–H 1.075"], "closest_contacts_A": ["H to H 1.59", "H to H 1.61", "C to H 2.06", "C to H 2.09", "H to H 1.69", "H to H 1.69"], "bader_charge_e": 0.02, "widening_A": {"H": 0.15}, "largest_move_of_a_sheet_atom_A": 1.0, "cell_moment_muB": 0, "energy_of_deforming_the_sheet_alone_eV": 1.07}, "path": {"about": "In r²SCAN+rVV10 on the quicker settings and the coarser mesh, with the smearing's entropy. Here energies count from the first image, in which the gas is already near the sheet, at about -0.08 eV from the free gas. The images include the saddles that were climbed. The others are only roughly relaxed, on springs, and can lie a few per cent over those. Of two humps that mirror each other only one was climbed.", "images_height_A": [3.66, 3.14, 2.61, 2.14, 1.77, 1.28, 0.75, 0.53, 0.01, -0.28, -0.66, -1.13, -1.65, -2.1, -2.61, -3.13, -3.66], "images_eV": [0.0, -0.04, -0.07, -0.02, 0.13, 0.54, 1.43, 2.21, 2.76, 2.82, 1.85, 0.73, 0.2, -0.01, -0.07, -0.04, 0.0], "saddles": [{"height_A": -0.28, "eV": 2.82}]}, "structures": {"about": "Cartesian positions in Å, from r²SCAN+rVV10, of the guest and then of 24 of the sheet's atoms about its way.", "cell": [[14.737, 0.0, 0.0], [-7.368, 12.762, 0.0], [0.0, 0.0, 14.0]], "empty": ["C -1.22 3.56 0.00", "C 0.00 2.89 0.00", "C 2.47 -2.83 0.00", "C 2.50 -1.45 0.00", "C 2.50 1.45 0.00", "C 3.69 0.72 0.00", "C 1.22 3.56 0.00", "C 2.47 2.83 0.00", "C 3.69 -0.72 0.00", "C -3.69 0.72 0.00", "C -2.47 -2.83 0.00", "C -1.22 -3.56 0.00", "C -3.69 -0.72 0.00", "C -2.50 -1.45 0.00", "C -2.50 1.45 0.00", "C -2.47 2.83 0.00", "C 0.00 -2.89 0.00", "C 1.22 -3.56 0.00", "H -1.57 -0.91 0.00", "H -1.57 0.91 0.00", "H 0.00 1.81 0.00", "H 1.57 0.91 0.00", "H 1.57 -0.91 0.00", "H 0.00 -1.81 0.00"], "well_before_the_top": ["C 0.00 -0.02 2.65", "H 0.78 -0.71 2.31", "H -0.04 -0.04 3.74", "H -0.97 -0.33 2.25", "H 0.24 0.99 2.32", "C -1.22 3.56 0.00", "C 0.00 2.89 -0.02", "C 2.47 -2.83 -0.01", "C 2.50 -1.45 -0.02", "C 2.50 1.45 0.00", "C 3.69 0.72 0.00", "C 1.22 3.55 0.00", "C 2.47 2.83 0.00", "C 3.69 -0.72 -0.01", "C -3.69 0.72 -0.01", "C -2.47 -2.83 -0.02", "C -1.22 -3.56 -0.01", "C -3.69 -0.72 -0.02", "C -2.51 -1.45 -0.04", "C -2.50 1.45 -0.01", "C -2.47 2.83 0.00", "C 0.00 -2.89 -0.01", "C 1.22 -3.55 -0.01", "H -1.57 -0.91 -0.08", "H -1.57 0.91 0.01", "H 0.00 1.81 -0.04", "H 1.57 0.91 0.02", "H 1.57 -0.91 -0.06", "H 0.00 -1.81 0.01"], "top_of_the_path": ["C -0.06 0.13 -0.40", "H -0.64 -0.55 0.21", "H -0.61 1.03 -0.61", "H 0.18 -0.31 -1.36", "H 0.83 0.33 0.17", "C -1.21 3.56 0.55", "C 0.04 2.93 0.59", "C 2.50 -2.86 -0.53", "C 2.58 -1.48 -0.70", "C 2.56 1.53 -0.45", "C 3.72 0.75 -0.37", "C 1.23 3.56 0.24", "C 2.49 2.85 0.00", "C 3.72 -0.71 -0.47", "C -3.70 0.71 0.29", "C -2.50 -2.84 -0.31", "C -1.24 -3.58 -0.43", "C -3.72 -0.73 0.06", "C -2.60 -1.45 -0.37", "C -2.55 1.43 0.62", "C -2.48 2.83 0.56", "C -0.01 -2.97 -0.68", "C 1.23 -3.59 -0.52", "H -1.80 -0.89 -0.80", "H -1.69 0.88 0.93", "H 0.09 1.90 0.90", "H 1.70 1.13 -0.92", "H 1.69 -0.96 -0.99", "H -0.02 -1.94 -0.96"]}, "run_times": ["r²SCAN+rVV10 relaxations of the perfect sheet's unit in VASP, at eight lattice constants (2 atoms): 292 s on 8 vCPUs (AMD EPYC).", "r²SCAN+rVV10 relaxation in VASP, with any trials of other spin states, 6 runs (72 to 77 atoms): 612 to 3,171 s each on 16 vCPUs (AMD EPYC, Intel Xeon).", "r²SCAN+rVV10 relaxation in VASP, with any trials of other spin states (5 atoms): 128 s on 8 vCPUs (AMD EPYC).", "a search for resting places and paths, by the learned potential PET-MAD-S 1.6, 2 runs (77 atoms): 1,091 to 1,329 s each on 8 vCPUs (AMD EPYC).", "r²SCAN+rVV10 relaxation of one image across its path, in VASP, 17 runs (77 atoms): 259 to 2,089 s each on 16 vCPUs (AMD EPYC, Intel Xeon).", "r²SCAN+rVV10 search for a saddle in VASP, with the guest's vibrations and any trials of other spin states there (77 atoms): 4,865 s on 16 vCPUs (Intel Xeon).", "single points in VASP, with any trials of other spin states, by r²SCAN+rVV10, rev-vdW-DF2, RPBE+D3(0), 4 runs (72 to 77 atoms): 2,180 to 6,197 s each on 16 vCPUs (AMD EPYC, Intel Xeon).", "single points in VASP, with any trials of other spin states, by r²SCAN+rVV10, HSE06+D3(BJ), 4 runs (72 to 77 atoms): 1,112 to 2,091 s each on 32 vCPUs (AMD EPYC).", "single points in VASP, with any trials of other spin states, by r²SCAN+rVV10 (72 atoms): 397 s on 16 vCPUs (AMD EPYC).", "the guest's vibrations by finite differences, in r²SCAN+rVV10, in VASP (5 atoms): 1,529 s on 8 vCPUs (AMD EPYC).", "single points in VASP, with any trials of other spin states, by r²SCAN+rVV10, rev-vdW-DF2, RPBE+D3(0) (5 atoms): 276 s on 8 vCPUs (AMD EPYC).", "single points in VASP, with any trials of other spin states, by r²SCAN+rVV10, HSE06+D3(BJ) (5 atoms): 121 s on 8 vCPUs (Intel Xeon).", "single points in VASP, with any trials of other spin states, by r²SCAN+rVV10 (5 atoms): 59 s on 8 vCPUs (Intel Xeon)."]}